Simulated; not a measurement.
{"formula": "ReNCl4", "space_group": "I4", "property": "electric field gradients and quadrupole couplings", "method": {"name": "r²SCAN+rVV10", "program": "dft", "known_error": "In our tests on 74 crystals, 83 quadrupole couplings of various elements lay typically 10% from the measured ones, and within 25% four times in five, though small ones can be far off."}, "notes": ["The gradients are for atoms at rest. Vzz is the tensor's principal value of largest size. A coupling is the size of eQVzz/h, for the isotope's tabulated quadrupole moment Q (Stone, IAEA, INDC(NDS)-0833, 2021). The gradients are calculated with harder PAW data than usual, which can change the gradients at elements other than Re by about a tenth.", "Spin–orbit coupling is left out, which can move the gradients at and beside Re. In our tests it moved some heavy elements' by next to nothing, and Bi's in Bi₂Se₃ by over half.", "The remaining notes are on the crystal's structure and ground state.", "The gap of a halide in r²SCAN+rVV10 is typically 25 to 35% too narrow, by our tests."], "caution": "The crystal's structure or ground state is in some doubt; see the notes after the results.", "values": {"sites": {"Re": {"Vzz_1e21_V_per_m2": -18.1, "asymmetry": 0.0, "Vzz_axis": "along c (towards a neighbouring N)", "isotope": "187Re", "quadrupole_coupling_size_MHz": 850, "highest_NQR_line_MHz": 255}, "N": {"Vzz_1e21_V_per_m2": -7.34, "asymmetry": 0.0, "isotope": "14N", "quadrupole_coupling_size_MHz": 3.63, "highest_NQR_line_MHz": 2.72}, "Cl": {"Vzz_1e21_V_per_m2": 15.8, "asymmetry": 0.55, "isotope": "35Cl", "quadrupole_coupling_size_MHz": 31.2, "highest_NQR_line_MHz": 16.4}}}, "structure": {"cell": {"a": 8.216, "c": 4.002}, "sites": [["Re", "2a", 0, 0, 0], ["N", "2a", 0, 0, 0.4161], ["Cl", "8c", 0.0756, 0.7351, 0.9121]], "relaxed_in": "r²SCAN+rVV10", "starting_structure": "a calculated one from the Materials Project"}, "ground_state": {"method": "r²SCAN+rVV10", "program": "dft", "energy_above_hull_meV_per_atom": 108, "magnetic_order": "none"}, "notes_on_the_results": {"notes": ["By Löwdin's projections, Re's d orbitals hold 5.09 electrons, and dxy + dx²−y² − (dxz + dyz)/2 − dz² is −0.21, with z along the axis of Vzz. These counts move charge from anions to cations, so they compare only between sites with like neighbours, and to about 0.03 electron. A positive imbalance makes Vzz more positive, but uneven p orbitals, which aren't counted, often outweigh it.", "The remaining notes are on the crystal's structure and ground state.", "Learned potentials relaxed some other structures of this formula and put them higher, and DFT didn't calculate them, so one may still be lower."]}, "run_times": {"this_property": ["r²SCAN+rVV10 single point with electric field gradients (6 atoms, 320 k-points, 800 eV cutoff): 37 s on 4 vCPUs (AMD EPYC).", "r²SCAN+rVV10 single point (6 atoms, 320 k-points): 20 s on 4 vCPUs (AMD EPYC).", "Together these used 3.8 vCPU-minutes."]}}